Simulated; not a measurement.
{"formula": "Zr5Ti7O24", "space_group": "Pc", "property": "orbital make-up of the electronic states", "method": {"name": "r²SCAN, with Löwdin's projections of the states", "program": "our DFT code", "known_error": "In our tests on 61 crystals, our DFT code and VASP agreed within 0.05 eV on a centre and 1 point on a share nine times in ten, but another choice of orbitals often changes a share by 10 to 60% of itself, and typically moves a centre by 0.1 eV, or by 0.3 for an early metal's d and 0.7 for a metal's p."}, "notes": ["Our DFT code projects the states on free atoms' orbitals, made orthogonal by Löwdin's method, and our own script averages over energy, so counts and shares are approximate.", "A shell's centre is the mean energy of the middle 80% of its filled states, over all its element's atoms, and its marks are the means around their 10% and 90% points. Its count includes its share of the bonds, so a formally empty shell has one too.", "What a shell has below the lowest energy that is counted, as in the 2s bands of N, O and F, is left out, so its count can be short.", "Energies are from the valence-band top, and states are counted down to −12 eV. A shell may have gaps between its marks, so its centre is a mean and needn't be a level. Weight in a distant band can pull a mark far out, and the centre too.", "The shares of the highest filled and the lowest empty state are means over any states that are degenerate with them. Those within 0.3 eV can differ, since a flatter band nearby can outweigh that state.", "The rest of the states lies in shells that aren't named, such as most elements' outer s, or in no orbital, as between the atoms. Most metals' empty p shells aren't projected on, so their neighbours' counts and shares take in part of that weight.", "The remaining notes are on the crystal's structure and ground state.", "In a wide-gap oxide of Ti, V, Nb, Ta, Mo or W, the gap in r²SCAN is typically 0 to 15% below the measured edge of absorption, by our tests."], "structure": {"cell": {"a": 5.352, "b": 14.392, "c": 11.375, "beta": 118.16}, "sites": [["Zr", "2a", 0, 0.0793, 0], ["Zr", "2a", -0.0001, 0.2516, 0.466], ["Zr", "2a", 0.2874, 0.2568, 0.2207], ["Zr", "2a", 0.4994, 0.2549, 0.9707], ["Zr", "2a", 0.7786, 0.251, 0.7159], ["Ti", "2a", 0.2982, 0.4179, 0.6835], ["Ti", "2a", 0.3534, 0.0835, 0.7489], ["Ti", "2a", 0.4155, 0.4204, 0.4347], ["Ti", "2a", 0.4724, 0.0847, 0.4928], ["Ti", "2a", 0.8022, 0.4223, 0.1843], ["Ti", "2a", 0.8403, 0.0845, 0.2418], ["Ti", "2a", 0.9175, 0.419, 0.9337], ["O", "2a", 0.0141, 0.3302, 0.6259], ["O", "2a", 0.0565, 0.34, 0.328], ["O", "2a", 0.072, 0.0065, 0.1698], ["O", "2a", 0.0834, 0.3317, 0.8738], ["O", "2a", 0.0777, 0.0225, 0.4038], ["O", "2a", 0.1894, 0.4887, 0.5177], ["O", "2a", 0.1939, 0.1678, 0.8156], ["O", "2a", 0.198, 0.4902, 0.2686], ["O", "2a", 0.2263, 0.1692, 0.3536], ["O", "2a", 0.2847, 0.1814, 0.065], ["O", "2a", 0.3235, 0.1621, 0.6029], ["O", "2a", 0.4477, 0.3372, 0.5779], ["O", "2a", 0.5115, 0.3382, 0.1253], ["O", "2a", 0.5539, 0.3383, 0.8287], ["O", "2a", 0.5504, 0.0024, 0.6509], ["O", "2a", 0.5774, 0.0079, 0.909], ["O", "2a", 0.5922, 0.3347, 0.3775], ["O", "2a", 0.6928, 0.4904, 0.0182], ["O", "2a", 0.6956, 0.4869, 0.7674], ["O", "2a", 0.6945, 0.1738, 0.3105], ["O", "2a", 0.7139, 0.1636, 0.8478], ["O", "2a", 0.7669, 0.1699, 0.5606], ["O", "2a", 0.8276, 0.1657, 0.1039], ["O", "2a", 0.9457, 0.339, 0.0776]], "relaxed_in": "r²SCAN", "starting_structure": "a calculated one from the Materials Project"}, "values": {"filled_shells": {"Zr 4d": {"electrons_per_atom": 1.7, "centre_eV": -3.12, "lower_mark_eV": -4.4, "upper_mark_eV": -1.1}, "Ti 3d": {"electrons_per_atom": 1.9, "centre_eV": -3.0, "lower_mark_eV": -4.3, "upper_mark_eV": -1.0}, "O 2p": {"electrons_per_atom": 4.9, "centre_eV": -2.17, "lower_mark_eV": -4.2, "upper_mark_eV": -0.4}}, "shares_within_0.3_eV_of_the_valence_band_top_percent": {"O 2p": 94, "Ti 3d": 3, "Zr 4d": 2, "the rest": 2}, "shares_within_0.3_eV_of_the_conduction_band_bottom_percent": {"Ti 3d": 84, "O 2p": 8, "Zr 4d": 6, "the rest": 2}, "shares_of_the_highest_filled_state_percent": {"O 2p": 94, "Ti 3d": 3, "Zr 4d": 2, "the rest": 1}, "shares_of_the_lowest_empty_state_percent": {"Ti 3d": 90, "O 2p": 6, "Zr 4d": 2, "the rest": 2}}, "ground_state": {"method": "r²SCAN", "program": "our DFT code", "energy_above_hull_meV_per_atom": 13, "magnetic_order": "none"}, "run_times": {"this_property": ["Our DFT code, r²SCAN single point with density of states (72 atoms, 45 k-points, 264-point k-mesh for the density of states): 20 min on 16 vCPUs (AMD EPYC)."]}}